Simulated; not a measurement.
{"film": "amorphous In–Ga–Zn oxide (In:Ga:Zn = 2:1:1)", "defect": "one H in an oxygen vacancy", "method": "Plane-wave PAW DFT in VASP 6.6.1, with the potentials In_d, Ga_d_GW, Zn, O and H, at 450 eV, in a periodic amorphous cell of about 72 metal atoms, made self-consistent at the one k-point (¼, ¼, ¼). Each run begins with a rough one in PBEsol, which in a charged cell gives a BRMIX warning, as it starts from neutral atoms. Every run is a single point at a structure that r²SCAN relaxed in our DFT code, in a cell that a learned potential had quenched. A defect's structure is a minimum from a search about one site. It needn't be the lowest there, nor its charge the stable one. The cell has one defect for about 100 O, and a uniform background cancels any charge. Its O are matched to the perfect film's by the least movement, which also names any vacant site, and a distance from the defect is from the nearest of that site and its H. r²SCAN and LAK are meta-GGAs, and HSE06 is a screened hybrid. A quadrupole coupling, as NMR sees it, is C_Q = eQV_zz/h, where V_zz is the largest principal value in size of the electric field gradient at the nucleus, with the atoms at rest and no spin. η is that tensor's asymmetry, from 0 to 1, and near 1 the sign of C_Q means little. Q is 2.85783 for ²H, −25.58 for ¹⁷O, 772 for ¹¹⁵In, 107 for ⁷¹Ga and 122 for ⁶⁷Zn, in mb (Pyykkö, Mol. Phys. 116, 1328, 2018), the last good to 8%. The cores are frozen, so their polarisation is left out. The atoms described are any H, any hydroxyl's O, the nearest metal to any H on metal and, where electrons are trapped, the nearby metal or pair of metals whose spheres gain most s electrons in r²SCAN. Beside an H, those must also match the metals that hold the electrons in our DFT code. If that leaves no O or no metal, the most changed one is added, which is that within 4 Å whose 1s level the defect moves most, up or down. In, Ga and Zn count as bonded to O within 2.65, 2.35 and 2.5 Å, and to H within 2.45, 2.2 and 2.25, and H to O within 1.3.", "film's_making": "The film is modelled by 8 cubic, periodic and stoichiometric cells of 171 atoms, with no surface and no hydrogen of their own. A learned potential cooled each from a melt, at 10 K/ps from 1,900 to 700 K, at no pressure. r²SCAN relaxed the cells to zero pressure, though a cube keeps a shear stress of about 1 GPa, and aged them: it put a vacancy (neutral, and +2) or a proton at each O, or a hydride beside each metal atom, relaxed, undid that and relaxed again, and kept any form that was over 0.04 eV lower with no O–O or metal–metal bond. A wider search can still find lower ones. A sputtered or ALD film isn't made so, and its structure may differ.", "known_errors": "Against PySCF's r²SCAN with all electrons in 11 small molecules, the gradients at In, Ga and Zn were on average 10 to 12% too small with the usual potentials, and 2 to 4% with semicore ones, which free the next s and p shells. With either they were about 4% too small at O, and 3% too large at H. In four cells of amorphous InGaZnO₄, semicore potentials raised In's by 10%, Ga's by 9% and Zn's by 4%. No value here is corrected for that. In five defects' cells with the usual potentials, a cutoff of 600 eV or four k-points moved an element's in r²SCAN by under 1% on average. No larger cell was tried, and no second code has repeated a film.", "lab_check": "Against seven measured couplings of Zn, Ga and O in crystalline oxides and hydroxides, r²SCAN's median miss was 20%, which misses our bar of 15%, LAK's 20% and HSE06's 18%. r²SCAN's were 20 to 26% too small at three Ga, 43% at the one Zn, and up to 17% too large at three O. With semicore potentials, which we tried afterwards, its median miss was 18%. We found none at In or H, or in a film.", "series": "Quadrupole couplings: single H atoms in oxygen vacancies in amorphous In–Ga–Zn oxide (In:Ga:Zn = 2:1:1)", "cell": {"name": "cell 3, site 115", "atoms_with_no_defect": "In36 Ga18 Zn18 O99", "side_Å": 13.0, "film's_density_g/cm³": 6.1}, "charge": "+1", "hydrogen_is": "H on metal", "metals_about_the_vacant_site_in_the_perfect_film": "In3Zn", "atoms_within_4_Å_of_the_defect_or_described_below,_by_their_numbers_in_this_cell,_xyz_in_Å": "the vacant site: 0.36 0.34 0.19; H 170: 0.00 0.00 0.00; Zn 58: -1.45 0.79 0.42; In 3: 1.02 -0.71 -1.68; In 13: -0.14 -1.73 1.31; O 111: 0.62 -2.48 -0.44; O 164: -0.86 2.58 0.70; In 29: 1.16 2.60 1.24; O 153: -1.68 -0.41 2.02; O 103: 2.88 -0.56 -0.76; O 156: 0.07 0.75 -2.75; O 89: 1.42 -1.38 2.53; O 87: -3.00 0.78 -0.69; O 92: 2.92 1.49 1.73; O 154: 1.54 3.19 -0.86; O 131: 0.60 1.77 3.21; O 150: -0.42 -1.96 -2.84; In 20: 0.21 2.75 -2.39; O 100: -1.77 -3.01 0.84; Zn 54: -0.97 0.51 3.54; Zn 65: 2.36 0.55 3.43; In 6: -1.41 -3.26 -1.40; In 0: 4.16 0.27 0.61", "nuclei": [{"nucleus": "²H of atom 170", "is": "an H on metal", "neighbours_(and_how_many_O_each_metal_has)": "Zn at 1.70 Å (3 O), In at 2.08 Å (5 O), In at 2.17 Å (4 O); nearest O at 2.59 and 2.66 Å", "C_Q_MHz": {"r²SCAN": 0.043, "LAK": 0.045, "HSE06": 0.045}, "η": {"r²SCAN": 0.56, "LAK": 0.57, "HSE06": 0.54}}, {"nucleus": "¹⁷O of atom 111", "is": "the most changed O within 4 Å", "neighbours_(and_how_many_O_each_metal_has)": "Ga at 1.90 Å (5 O), In at 2.05 Å (4 O), In at 2.20 Å (5 O), In at 2.38 Å (7 O)", "from_the_defect_Å": 2.59, "in_the_perfect_film": "Ga at 1.91 Å (5 O), In at 2.05 Å (5 O), In at 2.25 Å (6 O), In at 2.36 Å (6 O)", "moved_from_there_Å": 0.11, "in_the_perfect_film_in_r²SCAN": {"C_Q_MHz": 3.22, "η": 0.68}, "C_Q_MHz": {"r²SCAN": 3.15, "LAK": 3.01, "HSE06": 3.23}, "η": {"r²SCAN": 0.4, "LAK": 0.4, "HSE06": 0.42}}, {"nucleus": "⁶⁷Zn of atom 58", "is": "the nearest metal to an H on metal", "neighbours": "O at 1.90, 1.91 and 2.02 Å; H at 1.70 Å; nearest metal In at 2.97 Å", "from_the_defect_Å": 1.7, "in_the_perfect_film": "O at 1.92, 1.93, 1.97 and 2.01 Å; nearest metal In at 2.97 Å", "moved_from_there_Å": 0.15, "in_the_perfect_film_in_r²SCAN": {"C_Q_MHz": 26.5, "η": 0.12}, "C_Q_MHz": {"r²SCAN": 19.1, "LAK": 19.5, "HSE06": 19.6}, "η": {"r²SCAN": 0.24, "LAK": 0.24, "HSE06": 0.24}}], "other_atoms_within_4_Å": {"columns": "the atom (and its neighbours), its distance from the defect in Å, C_Q in MHz in the perfect film in r²SCAN, the same here in r²SCAN, LAK and HSE06, and η here in r²SCAN", "rows": ["In 3 (5 O and 1 H, was 6 O) 2.08 -212 -232 -230 -245 0.60", "In 13 (4 O and 1 H, was 5 O) 2.17 186 401 396 422 0.29", "O 164 (In2Zn) 2.59 1.87 4.84 4.46 5.13 0.17", "In 29 (5 O, was 6 O) 2.62 166 265 260 280 0.68", "O 153 (In2Zn2) 2.66 0.74 -1.17 -1.10 -1.22 0.51", "O 103 (In3) 2.84 6.00 6.30 5.86 6.60 0.39", "O 156 (In3) 2.85 4.21 4.97 4.51 5.30 0.17", "O 89 (InZn3) 3.09 2.60 -3.20 -2.97 -3.45 0.45", "O 87 (InGaZn, was In2GaZn) 3.18 3.41 4.16 3.91 4.33 0.56", "O 92 (In3Zn) 3.21 2.43 -2.41 -2.19 -2.65 0.99", "O 154 (In3Zn) 3.26 -2.83 -3.20 -3.01 -3.39 0.80", "O 131 (InGaZn2) 3.34 -2.48 2.46 2.25 2.62 0.85", "O 150 (In4) 3.47 1.74 1.80 1.75 1.86 0.95", "In 20 (5 O, was 4 O) 3.53 -260 261 259 275 0.67", "O 100 (In4) 3.59 2.61 2.75 2.48 2.99 0.60", "Zn 54 (4 O) 3.60 20.9 24.0 24.5 24.6 0.76", "Zn 65 (6 O, was 4 O) 3.81 13.2 16.5 16.9 16.7 0.83", "In 6 (7 O, was 6 O) 3.81 -93 -80 -78 -85 0.63", "In 0 (5 O) 3.82 -191 -180 -178 -191 0.88"]}, "run_times": ["r²SCAN ground state, with core levels and field gradients, in VASP, 2 runs (171 atoms): 470 to 623 s each on 16 vCPUs (AMD EPYC, Intel Xeon).", "LAK ground state, with core levels and field gradients, in VASP (171 atoms): 803 s on 16 vCPUs (Intel Xeon).", "HSE06 ground state, with core levels and field gradients, in VASP (171 atoms): 2,886 s on 16 vCPUs (Intel Xeon)."]}